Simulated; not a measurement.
{"formula": "Sr3Er2UAs6", "space_group": "C2/m", "property": "effective masses", "method": {"name": "r²SCAN+rVV10 without spin–orbit coupling or phonons, as the bare bands' conductivity masses, averaged over each edge's carriers at 300 K", "program": "Our DFT code and BoltzTraP2 26.3.1"}, "notes": ["A carrier's mass is the harmonic mean over directions.", "The distance to the next band is the least at one k-point, among the states within 0.1 eV of the edge.", "A density-of-states mass gives the effective density of states at 300 K, and can lie under the conductivity mass where a band isn't parabolic.", "Real 4f levels, which are left out, can lie within the gap, and then take the place of a band edge.", "In reality an actinide's 5f bands are much changed by spin–orbit coupling and by correlation, which are left out, so the figures for any edge that is made of them are only a rough guide.", "Coordinates of k are in the reciprocal axes of the conventional cell.", "The remaining notes are on the crystal's structure and ground state.", "Er is calculated as trivalent, with its 4f electrons held in the core, so their moment and levels are left out. Its PAW file is pslibrary's, regenerated with an added f projector that was set by agreement with VASP.", "With spin–orbit coupling a gap in r²SCAN+rVV10 is usually too narrow, so it needn't be nearer the real one than the gap without.", "The ground state's values with spin–orbit coupling are our DFT code's without it, plus the changes that VASP finds in r²SCAN, since our DFT code can't add it with our PAW files that hold 4f electrons in the core."], "caution": "Some of these results are doubtful; see the notes after them.", "structure": {"cell": {"a": 7.233, "b": 12.521, "c": 7.477, "beta": 108.79}, "sites": [["Sr", "2a", 0, 0, 0], ["Sr", "4g", 0, 0.33, 0], ["Er", "4h", 0, 0.1661, 0.5], ["U", "2d", 0, 0.5, 0.5], ["As", "4i", 0.2524, 0, 0.7167], ["As", "8j", 0.2325, 0.3394, 0.7167]], "relaxed_in": "r²SCAN+rVV10", "starting_structure": "a calculated one from the Alexandria database"}, "values": {"electron_mass_mₑ": 22, "electron_masses_by_direction_mₑ": {"along b": 17, "at 2° from a": 21, "at 2° from the normal to the ab plane": 30}, "electron_density_of_states_mass_mₑ": 13, "effective_density_of_conduction_states_at_300_K_per_cm3": 1.2e+21, "conduction_bottom_at": "near k = (0.64, 0.03, −0.33)", "distance_to_the_next_conduction_band_eV": 0.17, "hole_mass_mₑ": 1.4, "hole_masses_by_direction_mₑ": {"at 15° from the normal to the bc plane": 0.8, "at 15° from c": 2.0, "along b": 2.4}, "hole_density_of_states_mass_mₑ": 3.7, "effective_density_of_valence_states_at_300_K_per_cm3": 1.8e+20, "valence_top_at": "near k = (0.41, 0.02, −0.34)", "distance_to_the_next_valence_band_eV": 0.01}, "ground_state": {"method": "r²SCAN+rVV10", "program": "our DFT code", "energy_above_hull_meV_per_atom": 36, "magnetic_order_without_4f_moments": "none"}, "notes_on_the_results": {"notes": ["HSE06 puts the conduction bottom at zone-boundary point k = (0, 1, 0), so the electrons' masses may differ from these.", "The remaining notes are on the crystal's structure and ground state.", "The ground state's band edges weren't searched for again with spin–orbit coupling, so its gap with that may be too wide.", "At its size, the gap in r²SCAN+rVV10 is typically 20 to 40% too narrow, by our tests, and can be under half the real one."], "on_the_method": {"known_error": "We have no test on bands as narrow as its electrons', whose masses depend strongly on the functional, and whose real carriers often hop as small polarons."}}, "run_times": {"this_property": ["Our DFT code, r²SCAN+rVV10 single point with band energies, 6 runs (12 atoms, 84 k-points): from 20 s (bands at 55 k-points) to 99 s (bands at 320 k-points) on 16 vCPUs (Intel Xeon), summing to 4.3 min.", "Our DFT code, r²SCAN+rVV10 single point with band energies (12 atoms, 84 k-points, bands at 2 k-points): 44 s on 4 vCPUs (Intel Xeon).", "BoltzTraP2, band interpolation and Boltzmann transport (12 atoms, 11 bands, 603 irreducible k-points): 40 s on 4 vCPUs (AMD EPYC).", "Together these used 74 vCPU-minutes."]}}